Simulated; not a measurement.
{"formula": "K2ZrO3", "space_group": "Pnma", "property": "electronic permittivity and Born charges", "method": {"name": "HSE06 perturbation theory, with the ions held, on the structure from r²SCAN", "program": "dft", "known_error": "In our tests of HSE06 on 19 crystals without moments, the electronic permittivity was typically 2% from the measured one, and at worst 35% too low."}, "notes": ["The indices and the reflectance, at normal incidence, hold well below the gap and above the vibrations, and the polarisability is by Clausius and Mossotti's relation. A single permittivity is a mean over directions, and the single index and the reflectance follow from the mean electronic permittivity. The principal indices are listed lowest first, and the birefringence is their spread.", "Tensors have x along a and y in the plane of a and b, and a Born tensor is that of the atom at its site's listed position, with a row for each direction of the field. An element's sites are numbered in the structure's order.", "The structure's stability wasn't tested in HSE06.", "The remaining notes are on the crystal's structure and ground state.", "The gap in r²SCAN is typically 20 to 30% too narrow, by our tests."], "structure": {"cell": {"a": 5.882, "b": 10.449, "c": 6.955}, "sites": [["K", "8d", 0.2337, 0.0857, 0.1135], ["Zr", "4c", 0.2774, 0.25, 0.6585], ["O", "4c", 0.3419, 0.25, 0.3899], ["O", "8d", 0.0149, 0.1214, 0.7293]], "relaxed_in": "r²SCAN", "starting_structure": "a measured one from the Crystallography Open Database"}, "values": {"electronic_permittivity": 2.82, "refractive_index": 1.68, "principal_refractive_indices": [1.626, 1.676, 1.738], "birefringence": 0.111, "reflectance_below_the_gap": 0.064, "electronic_polarisability_Å3_per_formula_unit": 9.65, "electronic_permittivity_tensor": [[3.02, 0, 0], [0, 2.64, 0], [0, 0, 2.81]], "born_charges_e": [{"site": "K", "mean": 1.19, "tensor": [[1.1, -0.03, -0.01], [-0.04, 1.26, -0.11], [0.08, -0.06, 1.22]]}, {"site": "Zr", "mean": 3.71, "tensor": [[5.02, 0, 0.01], [0, 2.86, 0], [-0.17, 0, 3.25]]}, {"site": "O1", "mean": -1.93, "tensor": [[-1.37, 0, 0.2], [0, -1.32, 0], [0.29, 0, -3.08]]}, {"site": "O2", "mean": -2.09, "tensor": [[-2.92, -0.04, 0.74], [-0.01, -2.03, -0.09], [0.51, -0.07, -1.3]]}]}, "ground_state": {"method": "r²SCAN", "program": "dft", "energy_above_hull_meV_per_atom": 0, "magnetic_order": "none"}, "run_times": {"this_property": ["HSE06 single point (24 atoms, 8 k-points): 19 s on 16 vCPUs (AMD EPYC).", "HSE06 DFPT permittivity and Born charges with their ground state (24 atoms, 8 k-points, further k-points of its own for the field's response): 69 s on 16 vCPUs (AMD EPYC).", "Together these used 23 vCPU-minutes."]}}